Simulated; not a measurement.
{"formula": "Nd4FeOS6", "space_group": "P6_3mc", "property": "effective masses", "method": {"name": "r²SCAN without spin–orbit coupling or phonons, as the bare bands' conductivity masses, averaged over each edge's carriers at 300 K", "program": "Our DFT code and BoltzTraP2 26.3.1", "known_error": "We have no test on magnets or on bands as narrow as its electrons' and holes', whose masses depend strongly on the functional, and whose real carriers often hop as small polarons."}, "notes": ["A carrier's mass is the harmonic mean over directions.", "The distance to the next band is the least at one k-point, among the states within 0.1 eV of the edge.", "The masses are averaged over magnetic domains.", "A density-of-states mass is that of one band with both spins which would hold as many carriers.", "Real 4f levels, which are left out, can lie within the gap, and then take the place of a band edge.", "The moments are held in their order, which a real crystal may have lost at 300 K. Another order, even of nearly the same energy, can halve or double a heavy mass.", "Values are capped at 50 mₑ. A heavier mass is only rough, and the interpolation's noise can make it far too light.", "Coordinates of k are in the reciprocal axes of the conventional cell.", "The remaining notes are on the crystal's structure and ground state.", "Nd is calculated as trivalent, with its 4f electrons held in the core, so their moment and levels are left out. Its PAW file is pslibrary's, regenerated with an added f projector that was set by agreement with VASP.", "r²SCAN can choose the wrong magnetic order, or give one to a crystal that really has none."], "caution": "Some of these results are doubtful; see the notes after them.", "values": {"electron_mass_mₑ": 5.1, "electron_masses_by_direction_mₑ": {"in the ab plane": "over 50", "along c": 1.7}, "electron_density_of_states_mass_mₑ": 6.0, "effective_density_of_conduction_states_at_300_K_per_cm3": 3.7e+20, "conduction_bottom_at": "M", "distance_to_the_next_conduction_band_of_its_spin_eV": 0.0, "distance_to_the_conduction_bottom_of_the_other_spin_eV": 1.63, "hole_mass_mₑ": 16, "hole_masses_by_direction_mₑ": {"in the ab plane": 38, "along c": 7.1}, "hole_density_of_states_mass_mₑ": 9.0, "effective_density_of_valence_states_at_300_K_per_cm3": 6.8e+20, "valence_top_at": "near k = (0.32, 0.01, 0.46)", "distance_to_the_next_valence_band_of_its_spin_eV": 0.0, "distance_to_the_valence_top_of_the_other_spin_eV": 0.54}, "structure": {"cell": {"a": 9.341, "c": 6.719}, "sites": [["Nd", "2b", "1/3", "2/3", 0], ["Nd", "6c", 0.1976, 0.8024, 0.4689], ["Fe", "2a", 0, 0, 0.292], ["O", "2b", "1/3", "2/3", 0.3448], ["S", "6c", 0.1215, 0.8785, 0.0727], ["S", "6c", 0.4691, 0.5309, 0.7478]], "relaxed_in": "r²SCAN", "starting_structure": "a calculated one from the Materials Project"}, "ground_state": {"method": "r²SCAN", "program": "our DFT code", "energy_above_hull_meV_per_atom": 37, "magnetic_order_without_4f_moments": "ferromagnetic", "kind_of_order_is_decided_in_this_method": false}, "notes_on_the_results": {"notes": ["Electrons, whose edge lies at M: 160 mₑ in the ab plane and 1.74 along c, with a harmonic mean of 5.11. Their density-of-states mass, that of one band with both spins which would hold as many carriers as all their valleys do, is 5.99 mₑ. At the edge's own wavevector, the next band of its spin lies 0.23 eV higher. Among the states within 0.1 eV of the edge, that vertical distance falls to zero. The other spin's edge lies about 1.63 eV higher.", "HSE06 puts the valence top near k = (0.33, 0, 0.33), so the holes' masses may differ from these.", "The gap of these bands, 0.75 eV, is well under HSE06's, 2.59, but HSE06 can overstate the gaps of such compounds, so either may be the nearer.", "The remaining notes are on the crystal's structure and ground state.", "The magnetic order is undecided, since an order that lay near or below parallel spins in rougher runs has no final run on this structure.", "A distortion to a lower symmetry strains the crystal by up to 0.8% and shifts atoms by up to 0.09 Å, which is averaged out in the structure that is given.", "Without a U, the gap in r²SCAN of a compound with moments on an open d shell can be several times too narrow."]}, "run_times": {"this_property": ["Our DFT code, r²SCAN single point with band energies, 6 runs (24 atoms, 80 k-points, spin-polarised): from 45 s (bands at 1 k-point) to 3.4 min (bands at 320 k-points) on 16 vCPUs (AMD EPYC), summing to 14 min.", "BoltzTraP2, band interpolation and Boltzmann transport (24 atoms, 5 bands, 524 irreducible k-points): 3 s on 4 vCPUs (AMD EPYC).", "Together these used 3.8 vCPU-hours."]}}